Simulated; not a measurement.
{"formula": "Ni2(SeO3)(SeO4)", "space_group": "Cm", "property": "relaxed structure and formation energy", "method": {"name": "r²SCAN+U+rVV10 (U = 2.4 eV on Ni)", "program": "dft", "known_error": "On oxides and halides with a U in our tests, it missed measured formation enthalpies by 0.03 eV per atom and volumes by 2% on average. Its competing phases and elements may have used any of our builds. Put on one zero, their energies agreed within 0.13 meV per atom in nine of ten, but about one magnetic run in fifty ended in another state."}, "notes": ["A learned potential took the relaxation's first steps, and DFT finished it. No distortion of lower symmetry was looked for, except any that an order of spins or orbitals brings, so the crystal may be unstable against one.", "The hull is built from a list of measured and predicted phases of these elements, in the same method. Most of those were relaxed by a learned potential and then loosely by DFT, which in a few left the potential's cell as it was.", "The energies of the metals with a U, and of O₂, F₂ and Cl₂, each have a shift that is fitted to measured formation enthalpies.", "A label such as Se1 counts that element's sites, in the structure's order.", "The formation energy is relative to Ni's fitted energy, trigonal Se and O₂'s fitted energy.", "Our list of phases has no other structure of this formula, so none was compared.", "In our tests on oxides of divalent Mn or Ni, the gap in r²SCAN with a U was mostly too narrow, by up to 1.8 eV.", "r²SCAN+U+rVV10 can choose the wrong magnetic order, or give one to a crystal that really has none."], "caution": "Some of these results are doubtful; see the notes after them.", "values": {"formation_energy_eV_per_atom": -0.871, "energy_above_hull_meV_per_atom": 147, "band_gap_eV": 3.79, "gap_is_direct": false, "least_direct_gap_eV": 3.85, "density_g_per_cm3": 3.78, "volume_Å3_per_atom": 15.49, "magnetic_order": "antiferromagnetic", "kind_of_order_is_decided_in_this_method": true, "net_moment_μB_per_formula_unit": 0.0, "dimensions_of_bonding": 2, "is_polar": true, "nearest_neighbours_Å": {"Se–O": 1.6, "Ni–O": 2.01}, "neighbours": {"Ni": "6 O at 2.01 to 2.21 Å", "Se1": "3 O (2 at 1.71 and 1 at 1.73 Å) [SeO₃ trigonal pyramid]", "Se2": "4 O (1 at 1.60, 2 at 1.67 and 1 at 1.68 Å) [SeO₄ tetrahedron, angles 99 to 118°]", "O1, O3, O4 and O5": "1 Se at 1.67 to 1.73 Å and 2 Ni at 2.01 to 2.21 Å", "O2": "1 Se at 1.60 Å"}, "shortest_distances_of_other_pairs_Å": {"Ni–Ni": 3.08}, "lowest_mixture_of_other_formulas": [{"formula": "NiSeO4", "space_group": "Cmcm", "share_of_atoms": 0.545, "formation_energy_eV_per_atom": -0.971, "structure_is_from": "the Materials Project"}, {"formula": "NiSeO3", "space_group": "Pnma", "share_of_atoms": 0.455, "formation_energy_eV_per_atom": -1.074, "structure_is_from": "the Materials Project"}], "energy_above_that_mixture_meV_per_atom": 147}, "structure": {"cell": {"a": 5.786, "b": 8.47, "c": 6.969, "beta": 94.07}, "sites": [["Ni", "4b", 0, 0.1882, 0], ["Se", "2a", 0.2399, 0, 0.2815], ["Se", "2a", 0.755, 0, 0.7218], ["O", "2a", 0.041, 0, 0.7846], ["O", "2a", 0.6744, 0, 0.498], ["O", "2a", 0.9586, 0, 0.1792], ["O", "4b", 0.1822, 0.3361, 0.8378], ["O", "4b", 0.3143, 0.1614, 0.1509]], "relaxed_in": "r²SCAN+U+rVV10 (U = 2.4 eV on Ni)", "before_relaxation": {"source": "a calculated one from the Alexandria database", "space_group": "Cm", "cell": {"a": 5.952, "b": 8.629, "c": 7.235, "beta": 94.08}, "sites": [["Ni", "4b", 0, 0.1877, 0], ["Se", "2a", 0.2463, 0, 0.2703], ["Se", "2a", 0.7527, 0, 0.7309], ["O", "2a", 0.0362, 0, 0.7897], ["O", "2a", 0.6658, 0, 0.5132], ["O", "2a", 0.9654, 0, 0.1799], ["O", "4b", 0.1853, 0.3358, 0.846], ["O", "4b", 0.3126, 0.1621, 0.142]]}}, "notes_on_the_results": {"notes": ["In a separate calculation of its elastic constants at 0 K, a strain lowered the structure's energy, so it came out mechanically unstable. These values are for it undistorted.", "Through its 6 O, Ni shares edges with 3 Ni and 2 Se, and corners with 2 Se. Through its 3 O, Se1 shares edges with 2 Ni, and corners with 2 Ni. Through its 4 O, Se2 shares edges with 2 Ni, and corners with 2 Ni.", "The strongest bonds, judged by their lengths, form layers, and the shortest contact between those is Se–O at 2.84 Å.", "Occupations of the d shells' natural orbitals, out of 1 for each spin, with U = 2.4 eV on Ni: Ni, majority 1.00 × 3, 0.99 × 2 and minority 1.00 × 2, 0.99, 0.14, 0.12.", "The band gap is indirect, from a point near k = (0.19, 0.45, 0.32) to the zone-boundary point k = (0.5, 0.5, −0.5). The least direct gap lies at the zone-boundary point k = (0.5, 0.5, −0.5). Here k is in the reciprocal axes of the conventional cell."]}, "run_times": {"relaxation_and_ground_state": ["The learned potential PET-OMat, first guess at the structure, which DFT may not use (11 atoms): 14 s on 4 vCPUs (AMD EPYC).", "r²SCAN+U+rVV10 single point, 6 runs (11 atoms): from 13 s (60 k-points, light settings) to 26 s (60 k-points, spin-polarised) on 4 vCPUs (AMD EPYC), summing to 1.9 min.", "r²SCAN+U+rVV10 single point, 9 runs (spin-polarised, light settings): from 7 s (22 atoms, 30 k-points) to 13 s (22 atoms, 32 k-points) on 16 vCPUs (AMD EPYC), summing to 89 s.", "r²SCAN+U+rVV10 relaxation, 4 runs (11 atoms, spin-polarised): from 20 s to 31 s (both of those: 240 k-points, 2 steps) on 16 vCPUs (AMD EPYC), summing to 1.8 min.", "r²SCAN+U+rVV10 single point with band energies, 3 runs (11 atoms, 240 k-points, spin-polarised): from 32 s (bands at 30 k-points) to 46 s (bands at 200 k-points) on 16 vCPUs (AMD EPYC), summing to 1.9 min.", "Together these used 92 vCPU-minutes."]}}